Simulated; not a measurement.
{"material": "Mg(0001) on MgSiN₂(100) (β-NaFeO₂ structure)", "family": "metal films on covalent crystals", "design": {"metal": "Mg(0001)", "substrate": "MgSiN2(100)"}, "interface": "Mg(0001) on MgSiN₂(100) (β-NaFeO₂ structure)", "metal_structure": "hcp", "model": "A clean film on a clean face, at 0 K. It is strained to a common cell with at least six of its atoms to a layer, and never to a smaller one or a multiple of that, even where the two lattices match, so it usually meets the face at many different sites. The work of adhesion is the work to part them, or twice the metal's surface energy if that is less. The contact angle follows from it by the Young–Dupré equation.", "method": "r²SCAN+rVV10 with PAW at 450 eV, in the DFT code. The learned potential PET-MAD searched for the face's reconstruction and the film's placing, and DFT relaxed the lowest that it found, with the ceramic's lower half held and the film's outer layers rigid. There is no dipole correction. Each material's crystal and surface energy, and an insulator's band edges, were calculated once beforehand, and aren't among this design's timed runs.", "check_against_measurements": {"summary": "This method failed its check. The work of adhesion was compared with published wetting, mostly read at second hand. Nearly all is of liquid drops, whose works were divided by 0.78, the median ratio of the liquids' measured tensions to the calculated surface energies. On 27 pairs, changes were 0.65 J/m² off, where 0.45 was allowed and predicting none gives 0.61, and the values were 0.7 J/m² too high on average, perhaps because the measured faces were oxidised. Changes of metal on one crystal were 0.44 off, against 0.70, and changes of crystal 0.92, against 0.36. The angle was not scored, and the height and the barrier are unchecked. Only six of the listed crystals were compared, and no film of Sb, Bi or a compound.", "properties": {}}, "work_of_adhesion_J_per_m2": 1.33, "work_to_part_J_per_m2": 1.37, "work_to_part_before_sides_relax_J_per_m2": 2.34, "work_to_part_by_PET_MAD_J_per_m2": 1.15, "given_back_as_sides_relax_J_per_m2": {"film": 0.27, "ceramic": 0.7}, "contact_angle_degrees": 0, "metal_surface_energy_J_per_m2": 0.66, "ceramic_surface_energy_mean_of_both_faces_J_per_m2": 2.28, "first_layer_above_highest_ceramic_atom_angstrom": 2.03, "first_layer_to_nearest_ceramic_atom": {"Mg–N": {"least_angstrom": 2.07, "mean_angstrom": 2.76, "film_atoms": 11, "film_atoms_near_the_least": 6, "near_means_within_angstrom": 0.35}, "Mg–Mg": {"least_angstrom": 2.87, "mean_angstrom": 3.22, "film_atoms": 11, "film_atoms_near_the_least": 7, "near_means_within_angstrom": 0.35}, "Mg–Si": {"least_angstrom": 2.71, "mean_angstrom": 3.14, "film_atoms": 11, "film_atoms_near_the_least": 6, "near_means_within_angstrom": 0.35}}, "in_the_top_angstrom_of_a_cell_of_the_bare_face": "3 N, 2 Mg and 2 Si", "area_angstrom2": 96.2, "film_principal_strains": [0.0357, -0.0377], "angle_as_laid_between_film_shortest_in_plane_bond_and_face_shortest_repeat_degrees": 10.5, "k_mesh": [3, 2, 1], "electron_barrier_with_HSE06_edges_eV": 2.85, "ceramic_HSE06_gap_on_its_mesh_eV": 5.58, "barrier_range_over_the_middle_atoms_eV": 0.59, "barrier_definition": "The bulk's HSE06 conduction edge, lined up on the electrostatic potential at the slab's middle atoms, less the slab's r²SCAN+rVV10 Fermi level. The range is the span of those atoms' line-ups. That span is between single sites of a thin, relaxed slab, and isn't the mean's error. In 173 test designs the innermost atoms alone moved the mean by at most about 0.25 eV.", "bulk_HSE06_and_r2SCAN_edges_seconds_on_16_CPUs": 57, "crystals": ["MgSiN₂ is indexed in Pna21, with a = 5.263 Å, b = 6.444 Å, c = 4.979 Å, as DFT relaxed it. It started from the Materials Project's entry mp-3677, which PET-MAD relaxed first."], "structure_relaxed_by_PET_MAD": {"cell_angstrom": [[-6.444, 4.979, 0.0], [-6.444, -9.957, 0.0], [0.0, 0.0, 29.969]], "elements": ["N", "N", "N", "Mg", "Mg", "Mg", "Si", "Si", "Si", "N", "N", "N", "N", "N", "N", "Si", "Si", "Si", "Mg", "Mg", "Mg", "N", "N", "N", "N", "N", "N", "Mg", "Mg", "Mg", "Si", "Si", "Si", "N", "N", "N", "N", "N", "N", "Si", "Si", "Si", "Mg", "Mg", "Mg", "N", "N", "N", "N", "N", "N", "Mg", "Mg", "Mg", "Si", "Si", "Si", "N", "N", "N", "N", "N", "N", "Si", "Si", "Si", "Mg", "Mg", "Mg", "N", "N", "N", "N", "N", "N", "Mg", "Mg", "Mg", "Si", "Si", "Si", "N", "N", "N", "N", "N", "N", "Si", "Si", "Si", "Mg", "Mg", "Mg", "N", "N", "N", "Mg", "Mg", "Mg", "Mg", "Mg", "Mg", "Mg", "Mg", "Mg", "Mg", "Mg", "Mg", "Mg", "Mg", "Mg", "Mg", "Mg", "Mg", "Mg", "Mg", "Mg", "Mg", "Mg", "Mg", "Mg", "Mg", "Mg", "Mg", "Mg", "Mg", "Mg", "Mg", "Mg", "Mg", "Mg", "Mg", "Mg", "Mg", "Mg", "Mg", "Mg", "Mg", "Mg", "Mg"], "positions_angstrom": [[-5.499, -5.445, 5.5], [-11.943, -5.445, 5.5], [-5.499, -0.466, 5.5], [-5.625, -7.455, 5.537], [-5.625, 2.503, 5.537], [-5.625, -2.476, 5.537], [-8.925, -2.378, 6.056], [-8.925, -7.356, 6.056], [-2.481, -2.378, 6.056], [-9.052, -0.76, 5.852], [-9.052, -5.739, 5.852], [-2.608, -0.76, 5.852], [-10.311, -3.265, 6.28], [-3.867, 1.714, 6.28], [-3.867, -3.265, 6.28], [-10.567, -5.024, 6.349], [-4.124, -0.045, 6.349], [-4.124, -5.024, 6.349], [-7.215, -0.059, 6.391], [-7.215, -5.037, 6.391], [-0.771, -0.059, 6.391], [-7.428, -2.954, 6.592], [-7.428, -7.933, 6.592], [-7.428, 2.024, 6.592], [-4.21, -5.403, 8.116], [-10.654, -5.403, 8.116], [-4.21, -0.424, 8.116], [-10.506, -2.541, 8.281], [-4.063, 2.438, 8.281], [-4.063, -2.541, 8.281], [-7.239, -2.474, 8.318], [-7.239, -7.452, 8.318], [-7.239, 2.505, 8.318], [-7.064, -0.756, 8.411], [-7.064, -5.734, 8.411], [-0.62, -0.756, 8.411], [-5.841, -8.23, 8.925], [-5.841, 1.727, 8.925], [-5.841, -3.252, 8.925], [-12.079, -4.978, 9.025], [-5.635, 0.001, 9.025], [-5.635, -4.978, 9.025], [-8.874, -0.06, 9.099], [-8.874, -5.038, 9.099], [-2.43, -0.06, 9.099], [-8.664, -2.935, 9.228], [-8.664, -7.914, 9.228], [-2.22, -2.935, 9.228], [-5.433, -5.418, 10.724], [-11.907, -5.422, 10.721], [-5.465, -0.432, 10.737], [-5.652, -7.52, 10.862], [-5.68, 2.432, 10.864], [-5.657, -2.538, 10.861], [-8.86, -2.488, 10.93], [-8.859, -7.463, 10.934], [-2.426, -2.484, 10.927], [-9.04, -0.76, 11.046], [-9.057, -5.734, 11.06], [-2.617, -0.756, 11.04], [-10.285, -3.243, 11.566], [-3.852, 1.745, 11.559], [-3.845, -3.24, 11.57], [-10.498, -4.971, 11.644], [-4.038, 0.02, 11.639], [-4.021, -4.975, 11.655], [-7.248, -0.082, 11.778], [-7.227, -5.034, 11.688], [-0.806, -0.055, 11.726], [-7.434, -2.93, 11.877], [-7.429, -7.912, 11.869], [-7.472, 2.051, 11.911], [-4.178, -5.425, 13.364], [-10.748, -5.428, 13.332], [-4.228, -0.411, 13.35], [-10.439, -2.593, 13.552], [-4.111, 2.449, 13.524], [-4.003, -2.528, 13.52], [-7.316, -2.598, 13.597], [-7.265, -7.433, 13.561], [-7.358, 2.507, 13.609], [-7.088, -0.839, 13.792], [-6.987, -5.716, 13.616], [-0.708, -0.733, 13.712], [-5.865, -8.223, 14.269], [-5.932, 1.72, 14.265], [-5.824, -3.228, 14.296], [-12.136, -4.974, 14.285], [-5.639, 0.011, 14.272], [-5.591, -4.959, 14.266], [-8.886, -0.05, 14.432], [-8.879, -5.23, 14.278], [-2.471, 0.154, 14.369], [-8.678, -3.113, 14.526], [-8.729, -7.691, 14.435], [-2.237, -2.961, 14.634], [-9.691, 2.307, 16.467], [-6.887, 1.657, 16.218], [-10.758, 5.148, 16.879], [-12.741, -0.037, 16.917], [-9.889, -0.678, 17.128], [-12.848, 3.038, 16.114], [-15.117, -2.438, 16.476], [-12.093, -2.958, 16.36], [-15.467, 1.486, 16.546], [-14.15, -5.312, 17.039], [-11.25, -5.929, 16.843], [-11.884, 1.901, 19.071], [-8.986, 1.016, 19.352], [-12.59, 4.986, 19.245], [-14.498, -0.394, 19.23], [-11.485, -1.28, 19.464], [-8.404, -2.201, 19.292], [-16.69, -2.728, 19.208], [-13.727, -3.45, 19.265], [-10.851, -4.322, 19.305], [-9.596, 4.091, 19.404], [-13.103, -6.802, 19.296], [-10.23, 2.437, 21.906], [-7.3, 1.532, 21.906], [-10.815, 5.606, 21.906], [-12.573, 0.174, 21.906], [-9.644, -0.731, 21.906], [-13.159, 3.342, 21.906], [-14.916, -2.089, 21.906], [-11.987, -2.994, 21.906], [-15.502, 1.079, 21.906], [-14.33, -5.257, 21.906], [-11.401, -6.162, 21.906], [-11.987, 1.985, 24.469], [-9.058, 1.08, 24.469], [-12.573, 5.153, 24.469], [-14.33, -0.278, 24.469], [-11.401, -1.184, 24.469], [-8.472, -2.089, 24.469], [-16.673, -2.541, 24.469], [-13.744, -3.447, 24.469], [-10.815, -4.352, 24.469], [-9.644, 4.248, 24.469], [-13.158, -6.615, 24.469]]}, "structure_relaxed_by_DFT": {"cell_angstrom": [[-6.444, 4.979, 0.0], [-6.444, -9.957, 0.0], [0.0, 0.0, 29.969]], "elements": ["N", "N", "N", "Mg", "Mg", "Mg", "Si", "Si", "Si", "N", "N", "N", "N", "N", "N", "Si", "Si", "Si", "Mg", "Mg", "Mg", "N", "N", "N", "N", "N", "N", "Mg", "Mg", "Mg", "Si", "Si", "Si", "N", "N", "N", "N", "N", "N", "Si", "Si", "Si", "Mg", "Mg", "Mg", "N", "N", "N", "N", "N", "N", "Mg", "Mg", "Mg", "Si", "Si", "Si", "N", "N", "N", "N", "N", "N", "Si", "Si", "Si", "Mg", "Mg", "Mg", "N", "N", "N", "N", "N", "N", "Mg", "Mg", "Mg", "Si", "Si", "Si", "N", "N", "N", "N", "N", "N", "Si", "Si", "Si", "Mg", "Mg", "Mg", "N", "N", "N", "Mg", "Mg", "Mg", "Mg", "Mg", "Mg", "Mg", "Mg", "Mg", "Mg", "Mg", "Mg", "Mg", "Mg", "Mg", "Mg", "Mg", "Mg", "Mg", "Mg", "Mg", "Mg", "Mg", "Mg", "Mg", "Mg", "Mg", "Mg", "Mg", "Mg", "Mg", "Mg", "Mg", "Mg", "Mg", "Mg", "Mg", "Mg", "Mg", "Mg", "Mg", "Mg", "Mg", "Mg"], "positions_angstrom": [[-5.499, -5.445, 5.5], [-11.943, -5.445, 5.5], [-5.499, -0.466, 5.5], [-5.625, -7.455, 5.537], [-5.625, 2.503, 5.537], [-5.625, -2.476, 5.537], [-8.925, -2.378, 6.056], [-8.925, -7.356, 6.056], [-2.481, -2.378, 6.056], [-9.052, -0.76, 5.852], [-9.052, -5.739, 5.852], [-2.608, -0.76, 5.852], [-10.311, -3.265, 6.28], [-3.867, 1.714, 6.28], [-3.867, -3.265, 6.28], [-10.567, -5.024, 6.349], [-4.124, -0.045, 6.349], [-4.124, -5.024, 6.349], [-7.215, -0.059, 6.391], [-7.215, -5.037, 6.391], [-0.771, -0.059, 6.391], [-7.428, -2.954, 6.592], [-7.428, -7.933, 6.592], [-7.428, 2.024, 6.592], [-4.21, -5.403, 8.116], [-10.654, -5.403, 8.116], [-4.21, -0.424, 8.116], [-10.506, -2.541, 8.281], [-4.063, 2.438, 8.281], [-4.063, -2.541, 8.281], [-7.239, -2.474, 8.318], [-7.239, -7.452, 8.318], [-7.239, 2.505, 8.318], [-7.064, -0.756, 8.411], [-7.064, -5.734, 8.411], [-0.62, -0.756, 8.411], [-5.841, -8.23, 8.925], [-5.841, 1.727, 8.925], [-5.841, -3.252, 8.925], [-12.079, -4.978, 9.025], [-5.635, 0.001, 9.025], [-5.635, -4.978, 9.025], [-8.874, -0.06, 9.099], [-8.874, -5.038, 9.099], [-2.43, -0.06, 9.099], [-8.664, -2.935, 9.228], [-8.664, -7.914, 9.228], [-2.22, -2.935, 9.228], [-5.435, -5.422, 10.718], [-11.908, -5.43, 10.711], [-5.463, -0.439, 10.729], [-5.653, -7.52, 10.863], [-5.678, 2.43, 10.866], [-5.656, -2.542, 10.863], [-8.863, -2.49, 10.927], [-8.858, -7.467, 10.936], [-2.425, -2.487, 10.927], [-9.044, -0.761, 11.041], [-9.057, -5.738, 11.05], [-2.617, -0.759, 11.033], [-10.289, -3.25, 11.556], [-3.853, 1.74, 11.551], [-3.846, -3.245, 11.566], [-10.501, -4.981, 11.643], [-4.039, 0.014, 11.638], [-4.024, -4.982, 11.659], [-7.246, -0.086, 11.781], [-7.229, -5.03, 11.688], [-0.802, -0.06, 11.735], [-7.437, -2.937, 11.854], [-7.429, -7.925, 11.854], [-7.471, 2.038, 11.894], [-4.192, -5.443, 13.353], [-10.755, -5.451, 13.31], [-4.235, -0.42, 13.334], [-10.453, -2.604, 13.555], [-4.124, 2.428, 13.531], [-4.016, -2.528, 13.521], [-7.324, -2.605, 13.578], [-7.264, -7.449, 13.553], [-7.359, 2.495, 13.598], [-7.094, -0.849, 13.76], [-6.991, -5.73, 13.589], [-0.701, -0.747, 13.693], [-5.868, -8.238, 14.268], [-5.947, 1.698, 14.263], [-5.833, -3.235, 14.264], [-12.125, -5.001, 14.307], [-5.639, -0.016, 14.292], [-5.605, -4.977, 14.281], [-8.895, -0.063, 14.41], [-8.886, -5.252, 14.25], [-2.466, 0.123, 14.378], [-8.685, -3.137, 14.496], [-8.732, -7.71, 14.422], [-2.256, -2.962, 14.613], [-9.668, 2.321, 16.468], [-6.888, 1.66, 16.222], [-10.778, 5.131, 16.886], [-12.662, -0.061, 16.921], [-9.764, -0.692, 17.149], [-12.805, 2.977, 16.094], [-15.096, -2.455, 16.469], [-12.069, -2.992, 16.373], [-15.432, 1.461, 16.531], [-14.184, -5.31, 17.08], [-11.254, -5.938, 16.835], [-11.855, 1.914, 19.065], [-8.967, 1.044, 19.347], [-12.588, 5.001, 19.265], [-14.456, -0.398, 19.222], [-11.44, -1.273, 19.438], [-8.367, -2.223, 19.309], [-16.669, -2.717, 19.214], [-13.687, -3.44, 19.262], [-10.81, -4.31, 19.284], [-9.599, 4.095, 19.408], [-13.093, -6.786, 19.304], [-10.214, 2.44, 21.848], [-7.286, 1.534, 21.848], [-10.8, 5.608, 21.848], [-12.558, 0.176, 21.848], [-9.629, -0.729, 21.848], [-13.144, 3.345, 21.848], [-14.901, -2.087, 21.848], [-11.972, -2.992, 21.848], [-15.487, 1.082, 21.848], [-14.315, -5.255, 21.848], [-11.386, -6.16, 21.848], [-11.972, 1.987, 24.411], [-9.043, 1.082, 24.411], [-12.558, 5.155, 24.411], [-14.315, -0.276, 24.411], [-11.386, -1.181, 24.411], [-8.457, -2.087, 24.411], [-16.658, -2.539, 24.411], [-13.729, -3.444, 24.411], [-10.8, -4.35, 24.411], [-9.629, 4.25, 24.411], [-13.144, -6.613, 24.411]]}, "work_of_adhesion_is_capped": "The calculated work to part is larger than the metal's own work of cohesion, so the work of adhesion is the latter. The work to part is the interface's, and a margin of under about 0.1 J/m² doesn't settle which would break first.", "run_times": ["search of a film's placings with PET-MAD (140 atoms): 120 s on 16 vCPUs (AMD EPYC).", "r²SCAN+rVV10 relaxation of a slab, 5 runs (44 to 140 atoms): 37 to 448 s each on 16 vCPUs (Intel Xeon).", "r²SCAN+rVV10 levels of a slab (140 atoms): 67 s on 16 vCPUs (Intel Xeon)."]}